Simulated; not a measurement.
{"molecule": "MoF2", "what": "How molybdenum difluoride ionises, takes up an electron and breaks into ions, in the gas", "formula": "F2Mo", "about": "Each species is calculated as one molecule in vacuum, in its lowest form found. Molecules are chosen to fill series, and some have never been made.", "series": ["The ions of MF2, in the gas", "The ions of MoFX, in the gas", "The ions of MoX2, in the gas", "The ions of MoOₙF2, in the gas", "The ions of Mo(NtBu)ₙF2, in the gas", "The ions of MoCpₙF2, in the gas", "The ions of MoCp₂₋ₙFₙ, in the gas", "The ions of MoHₙF2, in the gas", "The ions of MoH₂₋ₙFₙ, in the gas", "The ions of MoMe₂₋ₙFₙ, in the gas", "The ions of MoFₙ, in the gas", "The ions of MoF2Clₙ, in the gas", "The ions of MoF₂₋ₙClₙ, in the gas", "The ions of MoF₂₋ₙ(NH2)ₙ, in the gas", "The ions of MoF₂₋ₙ(OH)ₙ, in the gas", "Ions by the loss of F from MF2, in the gas", "Ions by the loss of F from MoFX, in the gas", "Ions by the loss of X from MoFX, in the gas", "Ions by the loss of X from MoX2, in the gas", "Ions by the loss of F from MoOₙF2, in the gas", "Ions by the loss of F from Mo(NtBu)ₙF2, in the gas", "Ions by the loss of F from MoCpₙF2, in the gas", "Ions by the loss of F from MoHₙF2, in the gas", "Ions by the loss of F from MoFₙ, in the gas", "Ions by the loss of F from MoF2Clₙ, in the gas"], "method": {"program": "PySCF 2.15.1, with density fitting. Our own code converges most of its orbitals, by direct minimisation, moves the atoms, and does some of its sums in a faster order.", "structures": "Relaxed in ωB97X-D3(BJ) and def2-TZVP (def2-SVP on C and H past 12 atoms), with core potentials beyond Kr, and with diffuse s and p functions for an anion. Differences of its forces gave the harmonic vibrations. Hirshfeld's charges and spins rest on spherical, spin-restricted Hartree–Fock atoms in their ground configurations, with fractional fillings.", "search": "A neutral's shapes, conformers and spins were searched with the learned potential OrbMol-v2, and then with DFT. Each ion was relaxed in its likely spins, first in def2-SVP, from the neutral's structure, from forms that the potential proposed and, with up to 8 atoms, from stretched and bent ones. It's the lowest form that any start reached, even if its bonds changed. Other isomers weren't searched for, and may lie lower.", "energies": "Differences of single points on those structures, with all electrons and scalar relativity (X2C), in x2c-TZVPPall with diffuse s, p and d functions (on H, x2c-TZVPall with a diffuse s). Each electronic state is the lowest found in ωB97X-D3(BJ), and the other methods start from it. Open shells are unrestricted, and so is a singlet where that was found to lower it. The main method is ωB97M-V, whose VV10 term is added after convergence, and B2GP-PLYP is a double hybrid. Each species has the spin that is lowest in ωB97M-V, unless all three other functionals put another lower. PBE0, and r²SCAN more so, tend to spread a hole or an extra electron too widely, which makes such ions too stable. An anion counts only if it holds its electron, in ωB97M-V and at its own structure, since the energy of one that doesn't depends on the basis.", "CCSD(T)": "On BHandHLYP's determinant of the same state, in x2c-QZVPPall with diffuse s to f functions (on H, x2c-TZVPPall with diffuse s and p). The empty orbitals are cut to the natural ones with fillings over about 10⁻⁴, and MP2 adds the rest. The valence is correlated, with the outer core of groups 1 to 12 and the filled d shell of groups 13 and 14. It isn't extrapolated to a complete basis.", "shared_terms": "Every method's value includes the same spin–orbit shift, from two-component X2C with Boettger's screening, in a split-valence basis, with 30% exact and 70% non-collinear Slater exchange, whose spin part is scaled where a transition metal's spin would otherwise change. In tests that scaling itself lowered a state by up to 0.14 eV (2% of an ionisation energy), and which states had it isn't recorded. The shift can also miss much of a degenerate level's lowering, which matters most in small radicals of heavy metals. Adiabatic values and thresholds are for 0 K, with the same unscaled zero-point energies. Vertical ones have none. An affinity is positive where the anion lies below the neutral.", "neutrals_whose_search_was_refined_in_PBE0-D3(BJ)_in_dft": ["MoF2", "MoF"]}, "checks_against_measurements": ["On 24 measured vertical ionisation energies of transition metals' compounds (d⁰ and d¹⁰ halides and oxides, metallocenes and two carbonyls), ωB97M-V is off by a mean of 0.22 eV (2.3%), which passes the limit of 5% that was set beforehand, as do its trends. It had no case like this one, so this counts as unchecked.", "On 23 measured adiabatic ionisation energies of transition metals' compounds (small oxides, carbonyls, Cp compounds and three monofluorides), ωB97M-V is off by a mean of 0.22 eV (2.9%), which passes the limit of 5% that was set beforehand, as do its trends. It had no case like this one, so this counts as unchecked.", "On 36 measured adiabatic electron affinities of transition metals' compounds (mostly oxides and carbonyls, with only two halides), ωB97M-V is off by a mean of 0.20 eV (9.8%), which passes the limit of 12% that was set beforehand, as do its trends. It had no case like this one, so this counts as unchecked.", "On 14 measured vertical detachment energies (two thirds of them of metal halides' closed-shell anions), ωB97M-V is off by a mean of 0.13 eV (2.7%), but that is too few to judge. It gave no value for 1 more. Its mean signed error is -2.0%, and its largest is 0.22 eV. Its differences between related molecules are 17% off, and 5 of the 5 that are clearly not zero have the right sign. The other methods' mean errors are PBE0-D3(BJ) 11.1% on 14, r²SCAN-D4 15.0% on 14, B2GP-PLYP-D3(BJ) 5.4% on 14, CCSD(T) 1.2% on 14.", "On 16 measured thresholds of dissociative ionisation (of halomethanes, three hydrides and three carbonyls), ωB97M-V is off by a mean of 0.25 eV (2.1%), which passes the limit of 3% that was set beforehand, as do its trends. It had no case like this one, so this counts as unchecked.", "Vertical affinities and the other thresholds have no check of their own."], "check_of_the_search": "120 of these molecules, of up to 25 atoms, were drawn at random and calculated again from other starts, with twice the search. Of 63 main-group ones, 59 kept their ionisation energies and adiabatic affinity within 0.05 eV (about 0.5% of an ionisation energy), and in 1 a value changed by over 0.2 eV or only one search found the ion. Of 57 with a transition metal, 54 kept their ionisation energies and adiabatic affinity within 0.05 eV (about 0.5% of an ionisation energy), and in none a value changed by over 0.2 eV or only one search found the ion.", "check_in_a_second_code": "Psi4 1.11 repeated ωB97M-V's single points for 56 small molecules drawn at random, from its own first guess and with no search for the electronic state. Of 99 adiabatic ionisation energies and affinities, 88 agree within 0.02 eV (about 0.2% of an ionisation energy, or 1% of an affinity), and 9 differ by over 0.1 eV. In 8 of those Psi4's total energies are the higher, as they would be if it stopped in a higher state. The median difference is 0.3 meV. ", "doubts": ["Some of these results are doubtful; see the notes after them."], "ionisation": {"vertical_ionisation_energy": {"eV": {"ωB97M-V": 8.83, "PBE0-D3(BJ)": 8.97, "r²SCAN-D4": 9.04, "B2GP-PLYP-D3(BJ)": 8.9, "CCSD(T)": 8.99}, "agreement": "They agree on its sign, and span 0.21 eV (2% of ωB97M-V's).", "of_which_eV": {"spin–orbit": -0.04}}, "adiabatic_ionisation_energy": {"eV": {"ωB97M-V": 8.67, "PBE0-D3(BJ)": 8.78, "r²SCAN-D4": 8.89, "B2GP-PLYP-D3(BJ)": 8.75, "CCSD(T)": 8.84}, "agreement": "They agree on its sign, and span 0.22 eV (3% of ωB97M-V's).", "of_which_eV": {"zero-point": 0.02, "spin–orbit": -0.04}}, "the_ion's_relaxation_from_the_neutral's_structure_in_ωB97M-V_eV": -0.18, "the_orbital_that_is_emptied_in_ωB97M-V": {"percent_on": {"Mo 5s": 43, "Mo 4d": 42, "F 2p": 7, "beyond the free atoms' filled and partly filled shells": 7}, "rms_radius_Å": 1.6, "without_that_electron_it_is_a": "quartet"}}, "attachment": {"vertical_electron_affinity": {"eV": {"ωB97M-V": 1.06, "PBE0-D3(BJ)": 0.83, "r²SCAN-D4": 0.75, "B2GP-PLYP-D3(BJ)": 0.93, "CCSD(T)": 1.06}, "agreement": "They agree on its sign, and span 0.31 eV (29% of ωB97M-V's).", "of_which_eV": {"spin–orbit": 0.0}}, "adiabatic_electron_affinity": {"eV": {"ωB97M-V": 1.29, "PBE0-D3(BJ)": 1.39, "r²SCAN-D4": 1.34, "B2GP-PLYP-D3(BJ)": 1.36, "CCSD(T)": 1.43}, "agreement": "They agree on its sign, and span 0.14 eV (11% of ωB97M-V's).", "of_which_eV": {"zero-point": 0.02, "spin–orbit": 0.0}}, "anion's_vertical_detachment_energy": {"eV": {"ωB97M-V": 1.89, "PBE0-D3(BJ)": 2.07, "r²SCAN-D4": 2.0, "B2GP-PLYP-D3(BJ)": 1.96, "CCSD(T)": 2.0}, "agreement": "They agree on its sign, and span 0.18 eV (10% of ωB97M-V's).", "of_which_eV": {"spin–orbit": -0.04}}, "the_ion's_relaxation_from_the_neutral's_structure_in_ωB97M-V_eV": -0.21, "the_extra_electron's_orbital_in_the_relaxed_anion_in_ωB97M-V": {"percent_on": {"Mo 4d": 82, "F 2p": 15}, "rms_radius_Å": 1.2, "without_that_electron_it_is_a": "quintet"}}, "breaking": {"a_threshold_is": "The least energy that an electron has to bring, for two parts at rest in their lowest forms. An ion can appear later than that, since no barrier or rate of breaking is calculated, and attachment happens only at the molecule's resonances, which aren't calculated either. A negative threshold means that the step gives out energy. To break a bond into neutrals or an ion pair, an electron usually has to excite the molecule first, which can take several eV more than the energy given. Only the breaks that are listed were calculated, and another, such as one within a ligand or the loss of H2 or HX, may need less.", "breaks": [{"parts": [{"species": "MoF", "name": "molybdenum monofluoride", "spins": {"MoF": "sextet", "MoF⁺": "quintet", "MoF⁻": "quintet"}, "in_ωB97M-V_eV": {"adiabatic ionisation energy": 7.86, "adiabatic electron affinity": 0.88}}, {"species": "F", "name": "fluorine atom", "spins": {"F": "doublet", "F⁺": "triplet", "F⁻": "singlet"}, "in_ωB97M-V_eV": {"adiabatic ionisation energy": 17.43, "adiabatic electron affinity": 3.34}}], "thresholds": [{"bond dissociation energy at 0 K": "MoF2 → MoF + F", "eV": {"ωB97M-V": 5.26, "PBE0-D3(BJ)": 5.12, "r²SCAN-D4": 5.25, "B2GP-PLYP-D3(BJ)": 5.28, "CCSD(T)": 5.25}, "agreement": "They agree on its sign, and span 0.16 eV (3% of ωB97M-V's).", "of_which_eV": {"zero-point": -0.05, "spin–orbit": 0.0}}, {"dissociative ionisation": "e⁻ + MoF2 → MoF⁺ + F + 2 e⁻", "eV": {"ωB97M-V": 13.12, "PBE0-D3(BJ)": 13.16, "r²SCAN-D4": 13.51, "B2GP-PLYP-D3(BJ)": 13.18, "CCSD(T)": 13.27}, "agreement": "They agree on its sign, and span 0.39 eV (3% of ωB97M-V's).", "of_which_eV": {"zero-point": -0.04, "spin–orbit": -0.01}, "dissociation_energy_of_MoF2⁺_into_these_in_ωB97M-V_eV": 4.45}, {"dissociative ionisation": "e⁻ + MoF2 → MoF + F⁺ + 2 e⁻", "eV": {"ωB97M-V": 22.69, "PBE0-D3(BJ)": 22.55, "r²SCAN-D4": 22.77, "B2GP-PLYP-D3(BJ)": 22.64, "CCSD(T)": 22.58}, "agreement": "They agree on its sign, and span 0.22 eV (1% of ωB97M-V's).", "of_which_eV": {"zero-point": -0.05, "spin–orbit": 0.0}, "dissociation_energy_of_MoF2⁺_into_these_in_ωB97M-V_eV": 14.02}, {"dissociative attachment": "e⁻ + MoF2 → MoF⁻ + F", "eV": {"ωB97M-V": 4.38, "PBE0-D3(BJ)": 4.47, "r²SCAN-D4": 4.63, "B2GP-PLYP-D3(BJ)": 4.48, "CCSD(T)": 4.31}, "agreement": "They agree on its sign, and span 0.32 eV (7% of ωB97M-V's).", "of_which_eV": {"zero-point": -0.06, "spin–orbit": 0.0}, "dissociation_energy_of_MoF2⁻_into_these_in_ωB97M-V_eV": 5.67}, {"dissociative attachment": "e⁻ + MoF2 → MoF + F⁻", "eV": {"ωB97M-V": 1.92, "PBE0-D3(BJ)": 1.9, "r²SCAN-D4": 1.96, "B2GP-PLYP-D3(BJ)": 1.92, "CCSD(T)": 1.91}, "agreement": "They agree on its sign, and span 0.06 eV (3% of ωB97M-V's).", "of_which_eV": {"zero-point": -0.05, "spin–orbit": 0.0}, "dissociation_energy_of_MoF2⁻_into_these_in_ωB97M-V_eV": 3.21}, {"ion pair": "e⁻ + MoF2 → MoF⁺ + F⁻ + e⁻", "eV": {"ωB97M-V": 9.79, "PBE0-D3(BJ)": 9.94, "r²SCAN-D4": 10.22, "B2GP-PLYP-D3(BJ)": 9.82, "CCSD(T)": 9.92}, "agreement": "They agree on its sign, and span 0.43 eV (4% of ωB97M-V's).", "of_which_eV": {"zero-point": -0.04, "spin–orbit": -0.01}}]}], "notes": ["In ωB97M-V the lowest dissociative ionisation here is e⁻ + MoF2 → MoF⁺ + F + 2 e⁻, at 13.12 eV. It's the lowest in the other methods too.", "In ωB97M-V the lowest dissociative attachment here is e⁻ + MoF2 → MoF + F⁻, at 1.92 eV. It's the lowest in the other methods too."]}, "structures": [{"species": "MoF2", "spin": "quintet", "⟨S²⟩_in_ωB97M-V": 6.01, "spins_relaxed": ["triplet", "quintet"], "in_ωB97X-D3(BJ)": {"parts": [{"part": "Mo", "count": 1, "Hirshfeld_charge_e": 0.61, "Hirshfeld_spin": 3.8}, {"part": "F", "count": 2, "distances_Å": {"Mo–F": 1.879}, "Hirshfeld_charge_e": -0.3, "Hirshfeld_spin": 0.1}], "angles_degrees": {"F–Mo–F": [134]}, "zero_point_energy_eV": 0.089, "harmonic_wavenumbers_cm⁻¹": "134 637 669", "atoms_Å": "Mo 0.000 0.000 0.000; F -1.760 -0.251 0.607; F 1.142 -0.981 -1.123"}}, {"species": "MoF2⁺", "spin": "quartet", "⟨S²⟩_in_ωB97M-V": 3.76, "spins_relaxed": ["doublet", "quartet"], "electronic_energies_of_other_low_spins_over_this_one_eV": {"doublet": {"ωB97M-V": 0.23, "PBE0-D3(BJ)": 0.42, "r²SCAN-D4": 0.29, "B2GP-PLYP-D3(BJ)": 0.37}}, "starts_relaxed": {"by the learned potential": 40, "by DFT": 14}, "in_ωB97X-D3(BJ)": {"parts": [{"part": "Mo", "count": 1, "Hirshfeld_charge_e": 1.33, "Hirshfeld_spin": 2.78}, {"part": "F", "count": 2, "distances_Å": {"Mo–F": 1.804}, "Hirshfeld_charge_e": -0.17, "Hirshfeld_spin": 0.11}], "angles_degrees": {"F–Mo–F": [128]}, "zero_point_energy_eV": 0.106, "harmonic_wavenumbers_cm⁻¹": "162 775 778", "atoms_Å": "Mo 0.000 0.000 0.000; F -1.707 -0.304 0.499; F 1.014 -0.991 -1.116"}}, {"species": "MoF2⁻", "spin": "sextet", "⟨S²⟩_in_ωB97M-V": 8.75, "spins_relaxed": ["doublet", "quartet", "sextet"], "electronic_energies_of_other_low_spins_over_this_one_eV": {"quartet": {"ωB97M-V": 0.1, "PBE0-D3(BJ)": 0.49, "r²SCAN-D4": 0.54, "B2GP-PLYP-D3(BJ)": 0.28}, "doublet": {"ωB97M-V": 0.53, "PBE0-D3(BJ)": 0.89, "r²SCAN-D4": 0.77, "B2GP-PLYP-D3(BJ)": 0.67, "note": "This is a mixture of spins (⟨S²⟩ is 1.34 in ωB97M-V), so the pure doublet's gap may differ much."}}, "starts_relaxed": {"by the learned potential": 40, "by DFT": 20}, "in_ωB97X-D3(BJ)": {"parts": [{"part": "Mo", "count": 1, "Hirshfeld_charge_e": -0.02, "Hirshfeld_spin": 4.77}, {"part": "F", "count": 2, "distances_Å": {"Mo–F": 2.052}, "Hirshfeld_charge_e": -0.49, "Hirshfeld_spin": 0.12}], "angles_degrees": {"F–Mo–F": [180]}, "zero_point_energy_eV": 0.068, "harmonic_wavenumbers_cm⁻¹": "91 93 456 461", "atoms_Å": "Mo 0.000 0.000 0.000; F -1.725 0.415 1.032; F 1.725 -0.416 -1.032"}}], "notes_on_the_results": {"doubts": ["The quartet of MoF2⁻ lies too close to its sextet to be sure of its spin.", "The methods disagree on the spin of MoF⁻: the septet is lower in r²SCAN-D4, by up to 0.07 eV. The relaxed MoF⁻ is taken as the quintet in every method.", "In the reference determinant of B2GP-PLYP-D3(BJ), MoF2⁻ at the neutral's structure is a mixture of spins (⟨S²⟩ is 4.09, against 3.75 for a pure quartet), which makes B2GP-PLYP-D3(BJ) less sure."]}, "run_times": ["ωB97X-D3(BJ) relaxations of a neutral species, with its vibrations, and its single points in four functionals and with spin–orbit coupling, and its ions at that structure, its Hartree–Fock orbitals and its dipole in small fields, in PySCF, 3 runs (1 to 3 atoms): 14 to 253 s each on 4 vCPUs (AMD EPYC).", "CCSD(T) in a quadruple-zeta basis, in PySCF, 9 runs (2 to 3 atoms): 30 to 209 s each on 8 vCPUs (AMD EPYC, Intel Xeon).", "search over the ions' shapes, conformers and spins, with the learned potential OrbMol-v2 (3 atoms): 20 s on 4 vCPUs (AMD EPYC).", "ωB97X-D3(BJ) relaxations of a cation, with its vibrations, and its single points in four functionals and with spin–orbit coupling, in PySCF, 3 runs (1 to 3 atoms): 10 to 299 s each on 4 vCPUs (AMD EPYC).", "ωB97X-D3(BJ) relaxations of an anion, with its vibrations, and its single points in four functionals and with spin–orbit coupling, in PySCF, 3 runs (1 to 3 atoms): 13 to 342 s each on 4 vCPUs (AMD EPYC).", "CCSD(T) in a quadruple-zeta basis, in PySCF, 3 runs (1 atoms): 7 to 8 s each on 4 vCPUs (AMD EPYC)."]}